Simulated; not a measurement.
{"formula": "Sc2BiTe", "space_group": "R3m", "property": "magnetic moments under pressure", "method": {"name": "r²SCAN+rVV10, from cells of slightly less and more volume with the shape and atoms relaxed, at 0 K", "program": "dft", "known_error": "In our tests of r²SCAN on three strongly magnetic metals, the net moment's fall with pressure was within 12% of the measured one in two of them, but three times too small in YFe₂, and in 29 crystals whose d ln m/d ln V was 1 or more, another meta-GGA found no magnetic order in half, and typically differed by a factor of two in the rest."}, "notes": ["The values leave out spin–orbit coupling."], "caution": "The crystal's structure or ground state is in some doubt; see the notes after the results.", "structure": {"cell": {"a": 4.105, "c": 21.662}, "sites": [["Sc", "3a", 0, 0, 0], ["Sc", "3a", 0, 0, 0.1715], ["Bi", "3a", 0, 0, 0.5831], ["Te", "3a", 0, 0, 0.754]], "relaxed_in": "r²SCAN+rVV10", "starting_structure": "a calculated one from the Alexandria database"}, "values": {"log_moment_slope_with_log_volume": 1.78, "hydrostatic_bulk_modulus_GPa": 64.5}, "ground_state": {"method": "r²SCAN+rVV10", "program": "dft", "energy_above_hull_meV_per_atom": 99, "magnetic_order": "ferromagnetic", "kind_of_order_is_decided_in_this_method": false}, "notes_on_the_results": {"notes": ["With 2% less and more volume (steps of 0.02 in ln V), and the shape and atoms relaxed, in the same magnetic order, the pressure changes by +1.34 and −1.24 GPa, which is a bulk modulus of 64.5 GPa. Each 1% of volume changes a by 0.38% and c by 0.25%.", "The integral of the spin density's size, which is 0.18 μB per atom, changes by −3.56% when squeezed and by +3.54% when stretched, so d ln m/d ln V is 1.78. The net moment changes by −0.021 and +0.020 μB per formula unit.", "The remaining notes are on the crystal's structure and ground state.", "The crystal lies 99 meV per atom above another structure of this formula, one from OQMD in space group Pbcm.", "The magnetic order is undecided, since the lowest states are too close to rank with confidence. DFT often gives a metal weak moments that the real one lacks, so this one's may not be real."]}, "run_times": {"this_property": ["r²SCAN+rVV10 relaxation in a fixed cell, 5 runs (4 atoms, 2,048 k-points, spin-polarised): from 10 s (1 step) to 67 s (3 steps) on 16 vCPUs, summing to 3.0 min."]}}